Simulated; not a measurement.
{"formula": "Cd4Al6MoO16", "space_group": "I-43m", "property": "point defect", "of": {"defect": "In on Cd's site"}, "method": {"name": "HSE06 supercell at one k-point, with the atoms held where r²SCAN left them after a search in PBEsol, and corrected for its size", "program": "VASP 6.6.1, with our DFT code for the band gap and the permittivities, and pydefect 0.10.1 for the correction"}, "notes": ["Charges from +1 to −1 were calculated, in a supercell of 108 atoms whose images lie 13.0 Å apart. There, at one mean-value k-point, away from Γ, VASP relaxed eleven defect structures with PBEsol, and then, with r²SCAN, the best at each charge that the defect held. A relaxation stops, often at its first step in the second functional, once it is predicted to gain under 4 meV more in the first or 8 meV in the second, and that gain is counted. One that runs out of steps may have up to 50 meV left. The size correction (after Kumagai and Oba) uses a static permittivity of 6.6.", "Only the nearest neighbours are listed, so longer bonds may be left out.", "In such a compound of Mo, HSE06's gap may be too wide as well as too narrow, and the levels' depths err with it.", "The remaining notes are on the crystal's structure and ground state.", "In a wide-gap oxide of Ti, V, Nb, Ta, Mo or W, the gap in r²SCAN is typically 0 to 15% below the measured edge of absorption, by our tests."], "structure": {"cell": {"a": 9.209}, "sites": [["Cd", "8c", 0.2504, 0.2504, 0.2504], ["Al", "12d", 0.25, 0.5, 0], ["Mo", "2a", 0, 0, 0], ["O", "8c", 0.1105, 0.1105, 0.1105], ["O", "24g", 0.1444, 0.1444, 0.5658]], "relaxed_in": "r²SCAN", "starting_structure": "a calculated one from the Materials Cloud three-dimensional crystals database, as copied in the data set Massive Atomic Diversity"}, "values": {"host_band_gap_eV": 4.75, "stable_charges": [1, 0, -1], "transition_levels": [{"charges": "+1/0", "above_valence_band_eV": 4.05, "below_conduction_band_eV": 0.69}, {"charges": "0/-1", "above_valence_band_eV": 4.44, "below_conduction_band_eV": 0.31}]}, "ground_state": {"method": "r²SCAN", "program": "our DFT code", "energy_above_hull_meV_per_atom": 39, "magnetic_order": "none"}, "notes_on_the_results": {"notes": ["VASP then ran HSE06 on three of the defect's structures and on the perfect cell, with the atoms held. Those are the states that were stable in r²SCAN or might become so, and the hybrid hasn't tested any other charge. The valence-band top is the perfect cell's highest level, moved by r²SCAN's step from its k-point to the true top, and the gap of 4.7 eV is HSE06's by our DFT code.", "As the Fermi level rises through the gap, the defect's charge goes from +1 to 0, then −1. (+1/0) lies 4.05 eV above the valence-band top and 0.69 eV below the conduction-band bottom. (0/−1) lies 4.44 eV above the valence-band top and 0.31 eV below the conduction-band bottom.", "Counting from the valence-band top, the study from r²SCAN's energies, in the same gap, has (+1/0) at 3.92 eV; (0/−1) at 4.38 eV.", "At a charge of +1, it has 4 O at 2.08 Å, where Cd had 4 O at 2.18 to 2.23 Å. At a charge of 0, with one unpaired electron and 55% of the atoms' spin on one In, it has 4 O at 2.22 to 2.25 Å, where Cd had 4 O at 2.18 to 2.23 Å, and lies 0.3 Å off the site. At a charge of −1, it has 4 O at 2.40 to 2.74 Å, where Cd had 4 O at 2.18 to 2.23 Å, and lies 0.8 Å off the site."], "on_the_method": {"known_error": "Twenty donors' levels were 0.13 eV from measured ones on average, but the eight deeper than 0.1 eV were 0.3 off and the worst 1.2."}}, "run_times": {"this_property": ["Our DFT code, r²SCAN single point (27 atoms, 3×3×3 k-mesh): 12 s on 4 vCPUs (AMD EPYC).", "Our DFT code, HSE06 single point with band energies (27 atoms, 3×3×3 k-mesh, bands at 1 k-point): 55 s on 16 vCPUs (AMD EPYC).", "Our DFT code, r²SCAN single point with band energies (27 atoms, 4×4×4 k-mesh, bands at 4 k-points): 16 s on 4 vCPUs (AMD EPYC).", "Our DFT code, r²SCAN DFPT Γ-point phonons, permittivity and Born charges with their ground state (27 atoms, 3×3×3 k-mesh, further k-points of its own for the field's response): 53 s on 16 vCPUs (AMD EPYC).", "pydefect, finite-size charge corrections, 12 runs: 2 to 3 s each on 4 vCPUs (AMD EPYC), summing to 34 s.", "Its runs, timed or not, include those on the perfect crystal, and the semilocal search for the defect's structures."]}}